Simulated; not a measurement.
{"formula": "BaPt2O6", "space_group": "P-31m", "property": "surface energy and work function", "of": {"face": "(1 0 -1 1)", "termination": "2 O, with Pt at 0.52 Å beneath it as cut"}, "method": {"name": "r²SCAN on a slab", "program": "dft", "known_error": "In our r²SCAN tests on four faces of Fe and Ni, work functions were 0.25 to 1.0 eV too low, and Fe's mean surface energy matched measurement; other magnets' are untested."}, "notes": ["The slab was started in the crystal's magnetic order, and no other was tried at the face.", "The surface stress is rough: in our test on one face of a metal, it went from 0.8 to 1.9 N/m with the mesh and the thickness.", "The moments are sizes, for each element's outermost atoms, however deep those lie. Each is within a sphere whose radius is about 0.4 of its atom's shortest bond, so a change in that bond at the face changes the value by that alone.", "The cut breaks 5.2 Ba–O (2.67 Å) and 5.2 Pt–O (1.98 Å) bonds per nm², for the two new faces together.", "The slab is bare and stoichiometric. A learned potential (PET-OMat) chose its cut and starting positions, from which r²SCAN relaxed it. A reconstruction may have been missed, and no other thickness was tried.", "The values leave out spin–orbit coupling.", "The remaining notes are on the crystal's structure and ground state.", "Without a U, r²SCAN can turn an insulating oxide or halide with moments into a metal.", "The magnetic orders were compared without spin–orbit coupling, which is strong on Pt, and can change which is lowest.", "r²SCAN can give a metal moments that are too large, or that the real one lacks, and can choose the wrong order."], "caution": "The crystal's structure or ground state is in some doubt; see the notes after the results.", "values": {"surface_energy_J_per_m2": 0.91, "work_function_eV": 5.6, "tensile_surface_stress_averaged_over_directions_N_per_m": 0.5, "outer_atoms_move_out_from_slab_middle_A": {"O": -0.04}, "moment_within_spheres_of_topmost_atoms_μB": {"Pt": 0.37}, "their_moment_within_spheres_in_the_crystal_μB": {"Pt": 0.31}}, "structure": {"cell": {"a": 5.273, "c": 5.731}, "sites": [["Ba", "1a", 0, 0, 0], ["Pt", "2d", "1/3", "2/3", 0.5], ["O", "6k", 0.3779, 0, 0.3107]], "relaxed_in": "r²SCAN", "starting_structure": "a calculated one from the Open Quantum Materials Database", "slab": {"atoms": 54, "thickness_A": 10.7, "surface_cell": {"a": 5.27, "b": 14.66, "gamma": 90.0}}}, "ground_state": {"method": "r²SCAN", "program": "dft", "energy_above_hull_meV_per_atom": 45, "magnetic_order": "antiferromagnetic"}, "notes_on_the_results": {"notes": ["The remaining notes are on the crystal's structure and ground state.", "The Pt ions lie on a symmetry axis and, by a rough count from the net moment, may have their d level partly filled, and no run started from a Jahn–Teller distortion that alternates from ion to ion. So r²SCAN could have missed a gap that needs such a distortion, or an order of the orbitals or charges.", "Spin–orbit coupling takes the ground state's density of states at the Fermi level from 0.08 to 0.40 per eV per atom."]}, "run_times": {"this_property": ["The learned potential PET-OMat, first guess at the structure, which DFT may not use (18 atoms): 9 s on 4 vCPUs (AMD EPYC).", "The learned potential PET-OMat, screening and relaxations of candidate slabs, 4 runs: from 79 s (at most 96 atoms, 1 face) to 5.1 min (at most 96 atoms, 8 faces) on 16 vCPUs (AMD EPYC), summing to 14 min.", "r²SCAN relaxation in a fixed cell, 4 runs (spin-polarised, cell with vacuum): from 54 s (36 atoms, 28 k-points, 5 steps) to 21 min (90 atoms, 14 k-points, 14 steps) on 16 vCPUs, summing to 27 min.", "r²SCAN single point, 7 runs (spin-polarised): from 55 s (18 atoms, 836 k-points) to 12 min (90 atoms, 33 k-points, cell with vacuum) on 16 vCPUs, summing to 32 min.", "Together these used 19 vCPU-hours.", "These runs were for 4 cuts of its faces together."]}}